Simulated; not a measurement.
{"formula": "Mg2Cd2TeSe3", "space_group": "C2", "property": "point defect", "of": {"defect": "Li on Mg's site"}, "method": {"name": "DD-RSH-CAM supercell at one k-point, with the atoms held where r²SCAN+rVV10 left them after a search in PBEsol, and corrected for its size", "program": "VASP 6.6.1, with our DFT code for the band gap and the permittivities, and pydefect 0.10.1 for the correction", "known_error": "Four deep acceptors' levels were 0.4 to 1.2 eV deeper than measured."}, "notes": ["Charges from +1 to −1 were calculated, in a supercell of 48 atoms whose images lie 11.5 Å apart. There, at one mean-value k-point, away from Γ, VASP relaxed nine defect structures with PBEsol, and then, with r²SCAN+rVV10, the best at each charge that the defect held. A relaxation stops, often at its first step in the second functional, once it is predicted to gain under 4 meV more in the first or 8 meV in the second, and that gain is counted. One that runs out of steps may have up to 50 meV left. The size correction (after Kumagai and Oba) uses a static permittivity of 8.2 to 8.3 by axis.", "This Li has no valence electron left to give once the defect's charge is −1, so at +1 the further holes are on the host's atoms. Only the nearest neighbours are listed, so longer bonds may be left out.", "The remaining notes are on the crystal's structure and ground state.", "The gap in r²SCAN+rVV10 is typically 20 to 30% too narrow, by our tests.", "With spin–orbit coupling a gap in r²SCAN+rVV10 is usually too narrow, so it needn't be nearer the real one than the gap without."], "caution": "Some of these results are doubtful; see the notes after them.", "values": {"host_band_gap_eV": 3.01, "stable_charges": [1, 0, -1], "further_charges_may_be_stable": true, "transition_levels": [{"charges": "+1/0", "above_valence_band_eV": 0.2, "below_conduction_band_eV": 2.82}, {"charges": "0/-1", "above_valence_band_eV": 0.73, "below_conduction_band_eV": 2.28}]}, "structure": {"cell": {"a": 13.672, "b": 6.128, "c": 6.129, "beta": 116.44}, "sites": [["Mg", "4c", 0.132, 0, 0.3975], ["Cd", "4c", 0.128, 0.4753, 0.8691], ["Te", "2a", 0, 0.7496, 0], ["Se", "2b", 0, 0.2245, 0.5], ["Se", "4c", 0.25, 0.2359, 0.2595]], "relaxed_in": "r²SCAN+rVV10", "starting_structure": "a calculated one from the Open Quantum Materials Database"}, "ground_state": {"method": "r²SCAN+rVV10", "program": "our DFT code", "energy_above_hull_meV_per_atom": 49, "magnetic_order": "none"}, "notes_on_the_results": {"notes": ["VASP then ran DD-RSH-CAM on three of the defect's structures and on the perfect cell, with the atoms held. Those are the states that were stable in r²SCAN or might become so, and the hybrid hasn't tested any other charge. The valence-band top is the perfect cell's highest level, moved by r²SCAN's step from its k-point to the true top, and the gap of 3.0 eV is DD-RSH-CAM's by our DFT code. These values leave out spin–orbit coupling, which narrows the ground state's gap by 0.15 eV. DD-RSH-CAM's share of exact exchange falls from 100% at short range to 18% at long range, which is the inverse of the crystal's electronic permittivity, and is half way between at 0.4 Å.", "As the Fermi level rises through the gap, the defect's charge goes from +1 to 0, then −1. (+1/0) lies 0.20 eV above the valence-band top and 2.82 eV below the conduction-band bottom. (0/−1) lies 0.73 eV above the valence-band top and 2.28 eV below the conduction-band bottom.", "Counting from the valence-band top, the study from r²SCAN+rVV10's energies, in HSE06's gap of 2.4 eV, has (0/−1) at 0.68 eV. That puts (0/−1) 1.70 eV below HSE06's conduction-band bottom. That study's energy at a charge of 0 isn't plain r²SCAN's, whose self-interaction tends to spread a carrier. The trapped hole's energy is taken from its orbital, as calculated in the same structure without that carrier.", "At a charge of −1, it has 3 Se at 2.50 to 2.52 Å and 1 Te at 2.71 Å, where Mg had 3 Se at 2.57 Å and 1 Te at 2.76 Å. At a charge of 0, with one unpaired electron and 74% of the atoms' spin on one Te, it has 3 Se at 2.47 Å and 1 Te at 3.20 Å, where Mg had 3 Se at 2.57 Å and 1 Te at 2.76 Å, and lies 0.3 Å off the site. At a charge of +1, it has 3 Se at 2.39 to 2.56 Å and 1 Te at 2.60 Å, where Mg had 3 Se at 2.57 Å and 1 Te at 2.76 Å, and lies 0.5 Å off the site, and 2 Se atoms have moved 0.9 to 1.0 Å off their sites, and two Se have formed a bond of 2.43 Å.", "With self-interaction taken out, the study in r²SCAN traps a hole 0.68 eV from the valence-band top, at a charge of 0. Methods can differ by half an eV or more on such a carrier, even on one structure.", "No starting structure put a second hole into the first one's distortion, so a state with two may lie lower than any here, which would deepen its level or add one."]}, "run_times": {"this_property": ["Our DFT code, r²SCAN DFPT permittivity and Born charges with their ground state (8 atoms, 72 k-points, 7×7×7 k-mesh for the density and further k-points of its own for the field's response): 96 s on 16 vCPUs (Intel Xeon).", "Our DFT code, RPA@r²SCAN dielectric matrix at one q-point with its ground state (8 atoms, 4 k-points, 959 empty bands, 150 eV screening cutoff): 26 s on 16 vCPUs (AMD EPYC).", "Our DFT code, DD-RSH-CAM single point (8 atoms, 48 k-points): 77 s on 16 vCPUs (Intel Xeon 6975P-C).", "Our DFT code, r²SCAN single point, 2 runs (8 atoms): 8 s (36 k-points) and 30 s (200 k-points) on 4 vCPUs.", "Our DFT code, r²SCAN single point with band energies (8 atoms, 36 k-points, bands at 106 k-points): 9 s on 16 vCPUs (AMD EPYC).", "Our DFT code, r²SCAN single point with band energies, 2 runs (8 atoms): 8 s (75 k-points, bands at 4 k-points) and 13 s (36 k-points, bands at 5 k-points) on 4 vCPUs.", "Our DFT code, HSE06 single point (8 atoms, 48 k-points): 44 s on 16 vCPUs (AMD EPYC).", "Our DFT code, r²SCAN DFPT Γ-point phonons, permittivity and Born charges with their ground state (8 atoms, 72 k-points, 7×7×7 k-mesh for the density and further k-points of its own for the field's response): 2.6 min on 16 vCPUs (AMD EPYC).", "pydefect, finite-size charge corrections, 13 runs: 2 to 3 s each on 4 vCPUs (AMD EPYC), summing to 36 s.", "Its runs, timed or not, include those on the perfect crystal, and the semilocal search for the defect's structures."]}}